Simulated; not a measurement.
{"formula": "C3H7MnNO7", "space_group": "P2_12_12_1", "property": "band gap", "method": {"name": "HSE06, without phonons or spin–orbit coupling", "program": "dft"}, "notes": ["Excitations within a partly filled d shell can absorb light far below this gap.", "Coordinates of k are in the reciprocal axes of the conventional cell.", "The remaining notes are on the crystal's structure and ground state.", "r²SCAN+U+rVV10 can choose the wrong magnetic order, or give one to a crystal that really has none."], "values": {"band_gap_eV": 4.93, "gap_type": "direct", "valence_top_at": "zone-boundary point k = (0, 0.5, 0)", "conduction_bottom_at": "zone-boundary point k = (0, 0.5, 0)", "least_direct_gap_eV": 4.93, "sizes_of_the_largest_moments_within_atomic_spheres_μB": {"Mn": 4.25}}, "structure": {"cell": {"a": 7.762, "b": 7.889, "c": 12.811}, "sites": [["N", "4a", 0.0027, 0.1356, 0.2682], ["H", "4a", 0.02, 0.6454, 0.7068], ["H", "4a", 0.0629, 0.1046, 0.338], ["H", "4a", 0.0858, 0.7321, 0.219], ["H", "4a", 0.0948, 0.174, 0.2132], ["H", "4a", 0.0838, 0.814, 0.0321], ["H", "4a", 0.2005, 0.5343, 0.2894], ["H", "4a", 0.216, 0.665, 0.4847], ["Mn", "4a", 0.0661, 0.9923, 0.588], ["C", "4a", 0.0974, 0.2146, 0.7708], ["C", "4a", 0.191, 0.2993, 0.0461], ["C", "4a", 0.1727, 0.7916, 0.966], ["O", "4a", 0.0425, 0.3595, 0.0438], ["O", "4a", 0.0826, 0.4919, 0.2723], ["O", "4a", 0.1175, 0.3607, 0.8089], ["O", "4a", 0.1351, 0.6797, 0.9008], ["O", "4a", 0.1941, 0.1172, 0.4612], ["O", "4a", 0.2017, 0.1448, 0.7092], ["O", "4a", 0.2433, 0.1975, 0.1156]], "relaxed_in": "r²SCAN+U+rVV10 (U = 1.7 eV on Mn)", "starting_structure": "a measured one from the Crystallography Open Database"}, "ground_state": {"method": "r²SCAN+U+rVV10", "program": "dft", "energy_above_hull_meV_per_atom": 227, "band_gap_eV": 3.69, "magnetic_order": "antiferromagnetic"}, "notes_on_the_results": {"on_the_method": {"known_error": "We have no test on such salts of divalent manganese, and in our tests on ten ionic halides without moments, to which it gave 4 to 6 eV, HSE06 was 1.1 to 2.6 eV narrower than the measured band gap."}}, "run_times": {"this_property": ["HSE06 single point with band energies (76 atoms, 8 k-points, bands at 4 k-points, spin-polarised): 92 s on 32 vCPUs (Intel Xeon)."]}}